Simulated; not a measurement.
{"formula": "WMo3Se4S4", "space_group": "P-6m2", "property": "refractive index and optical absorption", "method": {"name": "r²SCAN with spin–orbit coupling, by independent particles, with the shift that would give HSE06's gap without the coupling, and without excitons, local fields or phonons", "program": "dft", "known_error": "In our tests it missed 15 measured gaps of compounds of Tl, Pb or Bi by 0.4 eV on average, mostly too low, and eight refractive indices were 4% too high."}, "notes": ["Each transition is smeared by 0.1 eV, which limits how well an onset is placed.", "Local fields would lower the index and the absorption most for light polarised perpendicular to its layers. In our tests on four layered semiconductors, that index less the one within the layers was 0.2 to 0.6 too high, so a large birefringence may be half the real one, and a small one many times too small or of the wrong sign.", "The remaining notes are on the crystal's structure and ground state.", "With spin–orbit coupling a gap in r²SCAN+rVV10 is usually too narrow, so it needn't be nearer the real one than the gap without."], "caution": "Some of these results are doubtful; see the notes after them.", "values": {"refractive_index_at_long_wavelengths": 3.55, "electronic_permittivity": 12.6, "refractive_index_at_589_nm": 4.42, "refractive_index_at_589_nm_by_polarisation": {"across c": 4.86, "along c": 3.37}, "birefringence_at_long_wavelengths": 0.777, "birefringence_at_589_nm": 1.488, "abbe_number": null, "onset_of_direct_absorption_at_1_per_μm_eV": 1.72, "onset_above_band_gap_eV": 1.05, "onset_of_direct_absorption_at_10_per_μm_eV": 2.03, "direct_absorption_at_589_nm_per_μm": 12, "efficiency_of_an_ideal_solar_cell_0.5_μm_thick_by_direct_absorption_percent": 8.3}, "structure": {"cell": {"a": 3.236, "c": 25.546}, "sites": [["W", "1a", 0, 0, 0], ["Mo", "1b", 0, 0, 0.5], ["Mo", "2h", "1/3", "2/3", 0.2501], ["Se", "2h", "1/3", "2/3", 0.0661], ["Se", "2h", "1/3", "2/3", 0.4342], ["S", "2g", 0, 0, 0.19], ["S", "2g", 0, 0, 0.3103]], "relaxed_in": "r²SCAN+rVV10", "starting_structure": "a calculated one from the Alexandria database"}, "ground_state": {"method": "r²SCAN+rVV10", "program": "dft", "energy_above_hull_meV_per_atom": 29, "magnetic_order": "none"}, "notes_on_the_results": {"notes": ["Every transition is moved up by 0.25 eV, which without the coupling would make the least direct gap 0.91 eV, as in HSE06. The coupling narrows r²SCAN's least direct gap by 0.23 eV, to 0.42 eV, which the shift makes 0.67 eV. The band gap is taken as 0.67 eV too, since the change in r²SCAN's would leave the one in HSE06 at 0.72 eV, above that direct gap.", "Direct absorption that is under 1 per μm, but can still matter in a thick piece, begins at the least direct gap of 0.67 eV.", "Some polarisation reaches 1 per μm at 1.71 eV, and at 2.19 eV all of them do, a spread of 0.49 eV. By axis, it is first reached at 1.71 eV across c and 2.19 eV along c.", "Up to 8 eV, the mean ε₂, smoothed by 0.1 eV, has peaks of 18 at 3.1 eV and 14 at 5.2 eV.", "Light of 589 nm lies above the direct gap, so the index there is the real part of a complex one, which we haven't tested and which can change fast with the wavelength. The mean index rises by 0.0695 from 656 to 486 nm, for an Abbe number of 49.1, which doesn't count, since the crystal absorbs at or near those wavelengths.", "Sunlight (AM1.5G) offers 61.1 mA/cm² above the band gap of 0.67 eV, of which a film 500 nm thick on a mirror, with no reflection at its front, absorbs 24.2. With only the radiative loss of a perfect absorber with that gap, a film's efficiency would be 8.3%.", "Without the coupling, by the same functional and shift, absorption would reach 1 per μm at 1.77 eV, which is 0.86 eV above its band gap of 0.91 eV; the spread between polarisations would be 0.54 eV; at 589 nm the absorption would be 11 per μm and the index 4.44; a film's efficiency would be 12.5%.", "The onsets share the error of HSE06's gap. In our tests on 27 semiconductors to which it gave under 1 eV, HSE06 missed the measured gap by 0.2 eV on average.", "The remaining notes are on the crystal's structure and ground state.", "The crystal's relaxation began in space group P3m1 with 12 atoms in the primitive cell, and ended within 0.03 Å of the higher symmetry of space group P-6m2.", "Another structure of this formula, one from the Materials Project in space group P3m1, lies 15 meV per atom below the crystal.", "At its size, the gap in r²SCAN+rVV10 is typically 20 to 40% too narrow, by our tests, and can be under half the real one."]}, "run_times": {"this_property": ["r²SCAN single point, 2 runs (12 atoms): 7 s (49 k-points) and 22 s (288 k-points) on 4 vCPUs (AMD EPYC).", "r²SCAN single point with band energies (12 atoms, 200 k-points, bands at 91 k-points): 13 s on 16 vCPUs (AMD EPYC).", "r²SCAN single point with band energies (12 atoms, 200 k-points, bands at 13 k-points): 31 s on 4 vCPUs (AMD EPYC).", "HSE06 single point with band energies (12 atoms, 162 k-points, bands at 1 k-point): 51 s on 16 vCPUs (AMD EPYC).", "HSE06 single point (12 atoms, 162 k-points): 43 s on 16 vCPUs (AMD EPYC).", "r²SCAN+SOC single point with band energies (12 atoms, 162 k-points, with a search for the band edges over many further k-points): 19 s on 16 vCPUs (AMD EPYC).", "r²SCAN+SOC single point with independent-particle optics (12 atoms, 242 k-points, 15,488-point k-mesh for the optics, 276 bands): 25 min on 16 vCPUs (AMD EPYC).", "r²SCAN single point with independent-particle optics (12 atoms, 242 k-points, 15,488-point k-mesh for the optics, 138 bands): 3.0 min on 16 vCPUs (AMD EPYC).", "r²SCAN single point with independent-particle optics (12 atoms, 242 k-points, 138 bands, k·p interpolation between the k-points): 1.7 min on 4 vCPUs (AMD EPYC).", "Together these used 8.3 vCPU-hours."]}}